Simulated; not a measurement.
{"formula": "C12H18N2O2", "space_group": "C2/c", "property": "Bader charges", "method": {"name": "r²SCAN+rVV10, with Bader's analysis of the density", "program": "our DFT code", "known_error": "In our tests on over 100 crystals, our DFT code's and VASP's mean charges of an element differed by 0.01 e in the median, and by about 0.3 e at most, in perchlorates, where our DFT code's match a calculation with all the electrons."}, "notes": ["Sites are numbered by element in the order of the structure's list, and are given only where an element's atoms differ by 0.05 e or more.", "A Bader charge is not an oxidation state: in a salt it's usually smaller, and in an alloy it also counts how the atoms share the space.", "Our own script averages the atoms' charges, and gives any maximum of the density on a bond between two like atoms of a non-metal or metalloid to those atoms.", "The remaining notes are on the crystal's structure and ground state.", "In a crystal of molecules, the gap in r²SCAN+rVV10 was typically 35 to 45% narrower than by G₀W₀ in our tests."], "structure": {"cell": {"a": 11.768, "b": 9.195, "c": 11.289, "beta": 119.62}, "sites": [["C", "8f", 0.0443, 0.066, 0.151], ["C", "8f", 0.0628, 0.3461, 0.6711], ["C", "8f", 0.0733, 0.348, 0.8911], ["C", "8f", 0.0742, 0.2872, 0.2756], ["C", "8f", 0.1009, 0.0559, 0.3859], ["C", "8f", 0.1353, 0.3466, 0.8135], ["H", "8f", 0.0538, 0.1319, 0.0759], ["H", "8f", 0.0858, 0.0416, 0.6558], ["H", "8f", 0.0962, 0.3477, 0.206], ["H", "8f", 0.1303, 0.354, 1.0014], ["H", "8f", 0.1277, 0.3361, 0.3765], ["H", "8f", 0.1301, 0.0568, 0.8857], ["H", "8f", 0.1645, 0.1031, 0.4861], ["H", "8f", 0.2177, 0.3542, 0.6485], ["H", "8f", 0.2411, 0.3487, 0.8639], ["O", "8f", 0.1189, 0.3452, 0.5914], ["N", "8f", 0.1211, 0.1365, 0.2848]], "relaxed_in": "r²SCAN+rVV10", "starting_structure": "a measured one from the Crystallography Open Database"}, "values": {"mean_charges_e": {"C": 0.23, "H": 0.1, "O": -1.23, "N": -1.06}, "charges_of_unlike_sites_e": {"C1": 0.31, "C2": 0.56, "C3": -0.03, "C4": 0.31, "C5": 0.3, "C6": -0.05, "H1": 0.03, "H2": 0.03, "H3": 0.03, "H4": 0.05, "H5": 0.05, "H6": 0.03, "H7": 0.03, "H8": 0.62, "H9": 0.04}, "mean_basin_volumes_Å3": {"C": 8.8, "H": 5.8, "O": 17.0, "N": 9.7}}, "ground_state": {"method": "r²SCAN+rVV10", "program": "our DFT code", "energy_above_hull_meV_per_atom": 166, "magnetic_order": "none"}, "notes_on_the_results": {"notes": ["The remaining notes are on the crystal's structure and ground state.", "Its volume ends 7% smaller than in the measured structure from which it began. The calculation leaves out thermal and zero-point expansion."]}, "run_times": {"this_property": ["Our DFT code, r²SCAN+rVV10 single point with Bader charges (68 atoms, 75 k-points): 55 s on 16 vCPUs (Intel Xeon)."]}}